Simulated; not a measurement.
{"formula": "ScAl3", "space_group": "Pm-3m", "property": "cell", "units": {"volume": "Å³ per atom", "a": "Å"}, "notes": ["A calculated cell leaves out zero-point and thermal expansion, unless its method names them.", "The starting structure is a calculated one from the Materials Project, with 4 atoms in the primitive cell.", "A method without structure_from relaxed the crystal itself. Its time sums all of its runs on this crystal, with any search of magnetic orders. A method with structure_from starts from that ground state, whose runs its time leaves out, and so does one with relaxed_again_from, which then relaxes the crystal by its own method. Runs on elements and free atoms, which many crystals share, are mostly left out too. Machines differ, so like runs' times can differ severalfold. K-points are counted before symmetry."], "calculated": {"learned potentials": [{"method": "MACE-MPA-0 (a learned potential that was trained on PBE), at its own relaxed structure and not DFT's", "program": "UPET 0.3.1; MACE 0.3.16; ASE 3.30", "calculation": "a look by learned potentials", "values": {"volume": 17.3}, "vCPU_hours": 0.34, "longest_run": "The learned potentials MACE-MPA-0, PET-MAD, PET-OMat and PET-OMATPES, relaxation in each (12 atoms): 46 s on 4 vCPUs (AMD EPYC)", "time_is_shared_with": ["PET-MAD", "PET-OMATPES", "PET-OMat"]}, {"method": "PET-MAD (a learned potential that was trained on r²SCAN), at its own relaxed structure and not DFT's", "program": "UPET 0.3.1; MACE 0.3.16; ASE 3.30", "calculation": "a look by learned potentials", "values": {"volume": 17.2}, "vCPU_hours": 0.34, "longest_run": "The learned potentials MACE-MPA-0, PET-MAD, PET-OMat and PET-OMATPES, relaxation in each (12 atoms): 46 s on 4 vCPUs (AMD EPYC)", "time_is_shared_with": ["PET-OMATPES", "PET-OMat", "MACE-MPA-0"]}, {"method": "PET-OMat (a learned potential that was trained on PBE), at its own relaxed structure and not DFT's", "program": "UPET 0.3.1; MACE 0.3.16; ASE 3.30", "calculation": "a look by learned potentials", "values": {"volume": 17.28}, "vCPU_hours": 0.34, "longest_run": "The learned potentials MACE-MPA-0, PET-MAD, PET-OMat and PET-OMATPES, relaxation in each (12 atoms): 46 s on 4 vCPUs (AMD EPYC)", "time_is_shared_with": ["PET-MAD", "PET-OMATPES", "MACE-MPA-0"]}, {"method": "PET-OMATPES (a learned potential that was trained on r²SCAN), at its own relaxed structure and not DFT's", "program": "UPET 0.3.1; MACE 0.3.16; ASE 3.30", "calculation": "a look by learned potentials", "values": {"volume": 17.05}, "vCPU_hours": 0.34, "longest_run": "The learned potentials MACE-MPA-0, PET-MAD, PET-OMat and PET-OMATPES, relaxation in each (12 atoms): 46 s on 4 vCPUs (AMD EPYC)", "time_is_shared_with": ["PET-MAD", "PET-OMat", "MACE-MPA-0"]}], "the local density approximation": [{"method": "LDA", "program": "our DFT code", "values": {"volume": 16.39, "a": 4.032}, "vCPU_hours": 0.019, "longest_run": "Our DFT code, LDA relaxation (4 atoms, 3,456 k-points, 4 steps): 8 s on 4 vCPUs (Intel Xeon)"}], "GGAs": [{"method": "AM05", "program": "VASP 6.6.1", "values": {"volume": 16.85, "a": 4.07}}, {"method": "BLYP", "program": "our DFT code", "values": {"volume": 17.89, "a": 4.151}, "vCPU_hours": 0.033, "longest_run": "Our DFT code, BLYP relaxation (4 atoms, 3,456 k-points, 4 steps): 9 s on 4 vCPUs (Intel Xeon)"}, {"method": "PBE", "program": "VASP 6.6.1", "values": {"volume": 17.31, "a": 4.106}}, {"method": "PBE", "program": "our DFT code", "values": {"volume": 17.3, "a": 4.106}, "vCPU_hours": 0.02, "longest_run": "Our DFT code, PBE relaxation (4 atoms, 3,456 k-points, 4 steps): 8 s on 4 vCPUs (Intel Xeon)"}, {"method": "PBEsol", "program": "our DFT code", "values": {"volume": 16.87, "a": 4.072}, "vCPU_hours": 0.022, "longest_run": "Our DFT code, PBEsol relaxation (4 atoms, 3,456 k-points, 4 steps): 9 s on 4 vCPUs (Intel Xeon)"}, {"method": "PBEsol", "program": "VASP 6.6.1", "values": {"volume": 16.89, "a": 4.073}}, {"method": "revPBE", "program": "our DFT code", "values": {"volume": 17.61, "a": 4.13}, "vCPU_hours": 0.037, "longest_run": "Our DFT code, revPBE relaxation (4 atoms, 3,456 k-points, 4 steps): 9 s on 4 vCPUs (Intel Xeon)"}, {"method": "RPBE", "program": "our DFT code", "values": {"volume": 17.71, "a": 4.138}, "vCPU_hours": 0.034, "longest_run": "Our DFT code, RPBE relaxation (4 atoms, 3,456 k-points, 4 steps): 8 s on 4 vCPUs (Intel Xeon)"}, {"method": "PBEsol, at 300 K with vibrations, on the crystal relaxed again in that", "program": "Our DFT code; the learned potential PET-OMAD; the learned potential PET-MAD; the learned potential PET-OMat", "relaxed_again_from": "r²SCAN", "calculation": "quasi-harmonic phonons", "notes": ["Learned potentials only chose its wavevectors and screened its stability."], "values": {"volume": 17.12}, "details": {"volume": "and 16.87 without them"}, "vCPU_hours": 0.42, "longest_run": "Our DFT code, PBEsol single point (16 atoms, 96 k-points): 20 s on 4 vCPUs (Intel Xeon)"}], "GGAs with dispersion forces": [{"method": "BEEF-vdW", "program": "VASP 6.6.1", "values": {"volume": 17.17, "a": 4.095}}, {"method": "optB86b-vdW", "program": "VASP 6.6.1", "values": {"volume": 17.11, "a": 4.09}}, {"method": "optB88-vdW", "program": "VASP 6.6.1", "values": {"volume": 17.26, "a": 4.102}}, {"method": "PBE+D3", "program": "our DFT code", "values": {"volume": 16.6, "a": 4.049}, "vCPU_hours": 0.017, "longest_run": "Our DFT code, PBE+D3 relaxation (4 atoms, 3,456 k-points, 4 steps): 5 s on 4 vCPUs (AMD EPYC)"}, {"method": "rev-vdW-DF2", "program": "VASP 6.6.1", "values": {"volume": 17.12, "a": 4.091}}, {"method": "revPBE+D3", "program": "our DFT code", "values": {"volume": 16.28, "a": 4.023}, "vCPU_hours": 0.023, "longest_run": "Our DFT code, revPBE+D3 relaxation (4 atoms, 3,456 k-points, 4 steps): 8 s on 4 vCPUs (Intel Xeon)"}, {"method": "rVV10", "program": "VASP 6.6.1", "values": {"volume": 17.19, "a": 4.097}}, {"method": "vdW-DF-cx", "program": "VASP 6.6.1", "values": {"volume": 17.04, "a": 4.085}}, {"method": "vdW-DF2", "program": "VASP 6.6.1", "values": {"volume": 17.73, "a": 4.139}}, {"method": "vdW-DF3-opt2", "program": "VASP 6.6.1", "values": {"volume": 17.05, "a": 4.086}}], "meta-GGAs": [{"method": "LAK", "program": "VASP 6.6.1", "values": {"volume": 17.19, "a": 4.097}}, {"method": "MS2", "program": "VASP 6.6.1", "values": {"volume": 17.02, "a": 4.083}}, {"method": "revTPSS", "program": "VASP 6.6.1", "values": {"volume": 16.95, "a": 4.078}}, {"method": "r²SCAN", "program": "our DFT code", "values": {"volume": 17.05, "a": 4.086}, "vCPU_hours": 0.02, "longest_run": "Our DFT code, r²SCAN relaxation (4 atoms, 3,456 k-points, 4 steps): 6 s on 4 vCPUs (AMD EPYC)"}, {"method": "r²SCAN", "program": "VASP 6.6.1", "values": {"volume": 17.03, "a": 4.084}}, {"method": "r²SCAN", "program": "ABINIT 10.8.3", "values": {"volume": 17.1, "a": 4.089}}, {"method": "r²SCAN+D3", "program": "our DFT code", "values": {"volume": 16.75, "a": 4.061}, "vCPU_hours": 0.032, "longest_run": "Our DFT code, r²SCAN+D3 relaxation (4 atoms, 3,456 k-points, 4 steps): 12 s on 4 vCPUs (Intel Xeon)"}, {"method": "r²SCAN+D4", "program": "our DFT code", "values": {"volume": 16.87, "a": 4.072}, "vCPU_hours": 0.031, "longest_run": "Our DFT code, r²SCAN+D4 relaxation (4 atoms, 3,456 k-points, 4 steps): 12 s on 4 vCPUs (Intel Xeon)"}, {"method": "r²SCAN+rVV10", "program": "our DFT code", "values": {"volume": 16.97, "a": 4.08}, "vCPU_hours": 0.049, "longest_run": "Our DFT code, r²SCAN+rVV10 relaxation (4 atoms, 9×9×9 k-mesh, 4 steps): 8 s on 4 vCPUs (Intel Xeon)"}, {"method": "SCAN", "program": "VASP 6.6.1", "values": {"volume": 16.98, "a": 4.08}}, {"method": "r²SCAN, at 300 K with vibrations", "program": "Our DFT code; the learned potential PET-OMAD; the learned potential PET-MAD; the learned potential PET-OMat", "structure_from": "r²SCAN", "calculation": "quasi-harmonic phonons", "notes": ["Learned potentials only chose its wavevectors and screened its stability."], "values": {"volume": 17.29}, "details": {"volume": "and 17.05 without them"}, "vCPU_hours": 1.3, "longest_run": "Our DFT code, r²SCAN single point (16 atoms, 96 k-points): 19 s on 16 vCPUs (Intel Xeon)"}], "hybrid functionals": [{"method": "B3LYP", "program": "our DFT code", "values": {"volume": 17.46, "a": 4.118}, "vCPU_hours": 0.23, "longest_run": "Our DFT code, B3LYP relaxation (4 atoms, 500 k-points, 4 steps): 47 s on 16 vCPUs (AMD EPYC)"}, {"method": "HSE06", "program": "our DFT code", "values": {"volume": 17.14, "a": 4.092}, "vCPU_hours": 0.2, "longest_run": "Our DFT code, HSE06 relaxation (4 atoms, 500 k-points, 4 steps): 41 s on 16 vCPUs (AMD EPYC)"}, {"method": "HSE06", "program": "VASP 6.6.1", "values": {"volume": 17.13, "a": 4.092}}, {"method": "HSE06+D3", "program": "our DFT code", "values": {"volume": 16.25, "a": 4.021}, "vCPU_hours": 0.27, "longest_run": "Our DFT code, HSE06+D3 relaxation (4 atoms, 500 k-points, 5 steps): 48 s on 16 vCPUs (AMD EPYC)"}, {"method": "HSEsol", "program": "our DFT code", "values": {"volume": 16.82, "a": 4.067}, "vCPU_hours": 0.23, "longest_run": "Our DFT code, HSEsol relaxation (4 atoms, 500 k-points, 4 steps): 46 s on 16 vCPUs (AMD EPYC)"}, {"method": "PBE0", "program": "our DFT code", "values": {"volume": 17.05, "a": 4.086}, "vCPU_hours": 0.18, "longest_run": "Our DFT code, PBE0 relaxation (4 atoms, 500 k-points, 2 steps): 36 s on 16 vCPUs (Intel Xeon)"}, {"method": "r²SCAN0", "program": "our DFT code", "values": {"volume": 16.96, "a": 4.079}, "vCPU_hours": 0.21, "longest_run": "Our DFT code, r²SCAN0 relaxation (4 atoms, 500 k-points, 4 steps): 43 s on 16 vCPUs (AMD EPYC)"}, {"method": "r²SCANh", "program": "our DFT code", "values": {"volume": 17.01, "a": 4.082}, "vCPU_hours": 0.15, "longest_run": "Our DFT code, r²SCANh relaxation (4 atoms, 500 k-points, 4 steps): 28 s on 16 vCPUs (AMD EPYC)"}]}, "without_a_value": [{"methods": ["r²SCAN-L in VASP"], "why": "Our set-up doesn't run it."}, {"methods": ["OFR2 in VASP"], "why": "Our set-up doesn't run it."}, {"methods": ["AFQMC on the volume, on r²SCAN in our DFT code"], "why": "Our set-up doesn't run it: As it's set up here, AFQMC walks closed shells at one k-point, so it takes only an insulator without moments, and this crystal isn't one."}]}